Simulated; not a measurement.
{"formula": "CsNpSnSe3", "space_group": "P2_1/m", "property": "Mössbauer parameters", "of": {"nucleus": "119Sn"}, "method": {"name": "r²SCAN+rVV10", "program": "dft", "known_error": "In our tests its isomer shifts missed 27 measured ones by 0.12 mm/s on average, and its splittings were typically a quarter off, and too large for tin(II)."}, "notes": ["The parameters are for atoms at rest. Velocities are for the γ ray of 23.87 keV. The splitting has the sign of eQVzz, for the excited level's tabulated quadrupole moment Q of −132 mb (Stone, IAEA, INDC(NDS)-0833, 2021).", "The hyperfine field rests on the calculated magnetic order, leaves out its orbital and dipolar parts, and isn't given as a value. At Sb in Pd₂MnSb it was 15% too large (Phys. Rev. C 13, OSTI 7362589).", "The isomer shift is against CaSnO₃ or SnO₂, from the density at the nucleus by a straight line that is fitted to the measured shifts of 27 sites. How well it ranks similar crystals hasn't been tested.", "Spin–orbit coupling is left out, which can move the gradients at and beside Np and Sn. In our tests it moved some heavy elements' by next to nothing, and Bi's in Bi₂Se₃ by over half.", "The gradients are those of the magnetic state, whose order, uneven filling of the orbitals or slight distortion can give a site a gradient or an asymmetry that the structure's symmetry forbids.", "The remaining notes are on the crystal's structure and ground state.", "A partly filled 5f shell has several states in r²SCAN, and a calculation can end in one that is up to 0.1 eV per atom above the lowest, with another gap and another ranking of the magnetic orders.", "The ground state's moments on neptunium are the spins alone, without the orbital moments that spin–orbit coupling brings. The real moments on neptunium, and their order, may be quite different, or they may vanish.", "r²SCAN puts the filled 5f levels of neptunium too high and the empty ones too low, so the real gap may be much wider than r²SCAN's.", "The ground state's two gaps alone don't show whether spin–orbit coupling has inverted the bands.", "With spin–orbit coupling a gap in r²SCAN+rVV10 is usually too narrow, unless the bands are inverted, so it needn't be nearer the real one than the gap without.", "r²SCAN+rVV10 can choose the wrong magnetic order, or give one to a crystal that really has none."], "caution": "The crystal's structure or ground state is in some doubt; see the notes after the results.", "structure": {"cell": {"a": 9.194, "b": 4.243, "c": 11.608, "beta": 109.53}, "sites": [["Cs", "2e", 0.231, 0.25, 0.2704], ["Np", "2e", 0.6397, 0.25, 0.1534], ["Sn", "2e", 0.1367, 0.25, 0.5605], ["Se", "2e", 0.1194, 0.25, 0.7825], ["Se", "2e", 0.5921, 0.25, 0.8939], ["Se", "2e", 0.66, 0.25, 0.4165]], "relaxed_in": "r²SCAN+rVV10", "starting_structure": "a calculated one from the Alexandria database"}, "values": {"sites": {"Sn": {"isomer_shift_mm_per_s": 2.86, "quadrupole_splitting_mm_per_s": 0.95, "Vzz_1e21_V_per_m2": -11.4, "asymmetry": 0.18, "Vzz_axis": "at 38° to its shortest bond (to Se)", "contact_hyperfine_field_T": null}}}, "ground_state": {"method": "r²SCAN+rVV10", "program": "dft", "energy_above_hull_meV_per_atom": 20, "magnetic_order": "ferromagnetic", "kind_of_order_is_decided_in_this_method": false}, "notes_on_the_results": {"notes": ["At Sn the calculation gives a contact hyperfine field of +2.4 T, counted as positive along the crystal's net spin moment.", "By Löwdin's projections, Sn's valence shell holds 1.62 s and 2.03 p electrons, of which the p orbital along the axis of Vzz holds 0.75 electrons, and the two across it 0.64 each on average. These counts move charge from anions to cations, so they compare only between sites with like neighbours, and to about 0.03 electron. In our tests an imbalance of under 0.2 electron followed the gradient poorly. In a few test crystals an s electron was worth about +3.6 mm/s of shift, and a p electron −0.4.", "The remaining notes are on the crystal's structure and ground state.", "The magnetic order is undecided, since an order that lay near or below parallel spins in rougher runs has no final run on this structure."]}, "run_times": {"this_property": ["r²SCAN+rVV10 single point with electric field gradients (24 atoms, 48 k-points, spin-polarised): 6.7 min on 16 vCPUs (Intel Xeon).", "r²SCAN+rVV10 single point (24 atoms, 48 k-points, spin-polarised): 12 min on 16 vCPUs (Intel Xeon).", "Together these used 5.0 vCPU-hours."]}}